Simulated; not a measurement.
{"formula": "Nd7VO4Se8", "space_group": "Pbam", "property": "refractive index and optical absorption", "method": {"name": "r²SCAN by independent particles, moved to HSE06's gap, without excitons, local fields, phonons or spin–orbit coupling", "program": "our DFT code", "known_error": "We have no test on magnets or with 4f electrons held in the core, and in our tests on 54 other crystals with direct gaps over 1.2 eV, it missed the refractive index measured below the gap by 3% on average."}, "notes": ["HSE06 can hold up moments and open a false gap in a compound that is really a metal, as many with one d electron or a mixed valence are.", "The onsets share the error of HSE06's gap. In our tests on seven magnetic oxides of Ti or V, HSE06's gap was 0.9 to 2.2 eV wider than the measured one.", "Coordinates of k are in the reciprocal axes of the conventional cell.", "The remaining notes are on the crystal's structure and ground state.", "Nd is calculated as trivalent, with its 4f electrons held in the core, so their moment and levels are left out. Its PAW file is pslibrary's, regenerated with an added f projector that was set by agreement with VASP.", "r²SCAN can choose the wrong magnetic order, or give one to a crystal that really has none."], "caution": "Some of these results are doubtful; see the notes after them.", "structure": {"cell": {"a": 14.449, "b": 15.727, "c": 4.035}, "sites": [["Nd", "2a", 0, 0, 0], ["Nd", "4g", 0.2098, 0.3822, 0], ["Nd", "4h", 0.0066, 0.3117, 0.5], ["Nd", "4h", 0.2194, 0.1635, 0.5], ["V", "2c", 0, 0.5, 0], ["O", "4g", 0.0446, 0.3836, 0], ["O", "4h", 0.1722, 0.3121, 0.5], ["Se", "4g", 0.0696, 0.1731, 0], ["Se", "4g", 0.1566, 0.7351, 0], ["Se", "4h", 0.1176, 0.531, 0.5], ["Se", "4h", 0.1455, 0.9719, 0.5]], "relaxed_in": "r²SCAN", "starting_structure": "a measured one from the Crystallography Open Database"}, "values": {"refractive_index_at_long_wavelengths": 2.39, "electronic_permittivity": 5.7, "refractive_index_at_589_nm": 2.49, "refractive_index_at_589_nm_by_polarisation": {"along a": 2.57, "along b": 2.38, "along c": 2.53}, "birefringence_at_long_wavelengths": 0.152, "birefringence_at_589_nm": 0.187, "abbe_number": null, "onset_of_direct_absorption_at_1_per_μm_eV": 3.31, "onset_above_band_gap_eV": 1.01, "onset_of_direct_absorption_at_10_per_μm_eV": 3.98, "direct_absorption_at_589_nm_per_μm": 0, "efficiency_of_an_ideal_solar_cell_0.5_μm_thick_by_direct_absorption_percent": 2.5}, "ground_state": {"method": "r²SCAN", "program": "our DFT code", "energy_above_hull_meV_per_atom": 0, "magnetic_order_without_4f_moments": "ferromagnetic", "kind_of_order_is_decided_in_this_method": false}, "notes_on_the_results": {"notes": ["Every transition is moved up by 1.61 eV, which makes the least direct gap 2.31 eV, as in HSE06. That is also its band gap, to within 0.02 eV.", "The transition across r²SCAN's least direct gap, at the zone-boundary point k = (0, 0, 0.5), is forbidden or nearly so: its Kane energy 2|p|²/m is under 0.01 eV. The first transition at that point whose mean Kane energy is 1 eV or more lies 2.40 eV higher.", "Direct absorption that is under 1 per μm, but can still matter in a thick piece, begins at the least direct gap of 2.31 eV.", "Some polarisation reaches 1 per μm at 3.28 eV, and at 3.52 eV all of them do, a spread of 0.24 eV. By axis, it is first reached at 3.30 eV along a, 3.28 eV along b and 3.52 eV along c. In between, the strongest absorption falls back to 1.5 per μm, at 3.42 eV.", "Up to 9 eV, the mean ε₂, smoothed by 0.1 eV, has a peak of 10 at 7.2 eV.", "The mean index rises by 0.0823 from 656 to 486 nm, for an Abbe number of 18.1, which doesn't count, since the crystal absorbs at or near those wavelengths.", "Sunlight (AM1.5G) offers 9.1 mA/cm² above the band gap of 2.29 eV, of which a film 500 nm thick on a mirror, with no reflection at its front, absorbs 1.4. With only the radiative loss of a perfect absorber with that gap, a film's efficiency would be 2.5%. That is as uncertain as the absorption near the edge.", "The shift exceeds the gap that it corrects, so the strength of the absorption near the edge is uncertain. Where that absorption is strong, the index is uncertain too, even at long wavelengths. In a magnet one shift for all transitions is crude, and those within an ion's own shell, which colour many such crystals, are missing. The 4f electrons of Nd are held in the core, so every transition from or to them is missing, and the real crystal can absorb light below these onsets.", "The remaining notes are on the crystal's structure and ground state.", "The magnetic order is undecided, since the lowest states are too close to rank with confidence.", "Without a U, the gap in r²SCAN of a compound with moments on an open d shell can be several times too narrow."]}, "run_times": {"this_property": ["Our DFT code, HSE06 single point with band energies (40 atoms, 6 k-points, bands at 6 k-points, spin-polarised): 12 min on 32 vCPUs (AMD EPYC).", "Our DFT code, r²SCAN single point with independent-particle optics (40 atoms, 64 k-points, 32-point k-mesh for the optics, 494 bands, k·p interpolation between the k-points, spin-polarised): 5.6 min on 16 vCPUs (AMD EPYC).", "Our DFT code, r²SCAN single point with independent-particle optics (40 atoms, 64 k-points, 1 k-point for the optics, 138 empty bands, spin-polarised): 7.0 min on 16 vCPUs (Intel Xeon).", "Together these used 9.9 vCPU-hours."]}}